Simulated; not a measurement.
{"material": "amorphous ZnSnO₃", "defect": "interstitial Li", "method": "These results are calculated by density functional theory, in the hybrid HSE06 unless a key names another functional. The film is modelled by 6 periodic cells, with no surface, which were chosen from 8 for a low energy and a wide gap. First the learned potential PET-MAD-S 1.6 quenched them from the melt at about 60 K/ps, with springs to keep hot anions from pairing. r²SCAN then aged each by keeping whichever of over 100 local disturbances lowered it, and r²SCAN+rVV10 relaxed it to zero stress. Plain r²SCAN then relaxed its atoms once more. Each site is a random hollow of a cell. The film only relaxes about the defect, and isn't melted or annealed with it, so an impurity that was there during growth may be bonded otherwise. The search can move the defect by a bond or more, and to another place at each charge. Our plane-wave PAW DFT code relaxed each charge at fixed volume and spin, first in r²SCAN (500 eV) from distorted starts and from the neighbouring charges' structures, and then in HSE06 (450 eV) from the best of those, at the k-point (¼, ¼, ¼), with Γ too for the band edges. Spin–orbit coupling and zero-point motion are left out. Charged cells have Kumagai and Oba's correction, and vertical levels that of Gake et al., both in our own code, with the film's dielectric constants from perturbation theory in r²SCAN, at Γ in one to three of its cells.", "known_error": "In our tests, mostly on vacancies, H and main-group guests in oxides and nitrides, a site's thermodynamic level in HSE06 moved by 0.05 eV in VASP at the same structures (root mean square), by 0.2 in a cell four times as large, and by 0.2 with 60% more starts, which moved a mean of six sites by 0.1. Most hardly moved, and a few by 1 eV or more. Those starts moved HSE06's vertical levels by 0.4 eV, and formation energies in both HSE06 and r²SCAN by 0.2, apart from two sites in Si₃N₄. Where we compared them, HSE06's gaps of such cells lay from about 1.5 eV under measured ones (SiO₂ and AlN) to about 1 over (Nb₂O₅), so whether a level near an edge is in a real film's gap isn't settled.", "check_against_measurements": "In HSE06, eleven vertical levels in amorphous oxides were 0.9 eV from measured absorption, photoemission and detrapping energies (root mean square), which misses our bar of 0.6, though an absorption also has the attraction that these leave out. The error in a change was 1.2 eV, against 2.1 for predicting none. HSE06's thermodynamic levels in two silicate glasses failed against redox potentials in melts: under 80% of pairs were in order, and changes were worse than predicting none. A melt compensates each charge and these cells don't, and the errors follow the defect's charge, by about 1 eV for each unit.", "definitions": "A level is the Fermi level at which two relaxed charges are equal in energy, whatever barrier lies between them. A vertical level keeps the atoms of its first charge, and has no attraction between electron and hole. Each method's edges are its own highest filled and lowest empty levels of the same cell with nothing added. They can be tail states, and they and the film's own traps can lie on the miscoordinated atoms that a fast quench leaves. U is the level at which a charge gains an electron less that at which it loses one. It is given only at sites where every carrier is on or beside the defect, and the spin on the Li changes in both steps with no bond between anions made or broken, so its mean needn't be the difference of the mean levels. A carrier counts as spread if under about half of it lies in a sphere of 15 atoms' volume. So small a cell can't hold a shallow, hydrogen-like state. A state with no unpaired electron is spin-restricted. Each method has its own state of each charge, which is the lowest that it found, except that one with a spread carrier has to be 0.7 eV lower to count, and one with a carrier trapped elsewhere 0.5 eV. Charges that weren't tried can be lower, as the film itself can trap further carriers. A bond is any contact within 0.45 Å of the covalent radii's sum that no third atom bridges at over 80°. Formation energies have the Fermi level at the method's own valence edge, and exchange atoms with bcc Li. They leave out what the glass itself gained, where undoing the defect shows a gain. If the Li held all the change, its formal valence would be the charge. An atom's spin or share is that in its Voronoi cell.", "charges_tried": ["+1", "0"], "site": "4 of 6", "place_angstrom": [0.87, 2.18, 10.14], "the_host_cells_atoms_by_number_of_bonds_in_r2scan": {"O": {"2": 1, "3": 41, "4": 21}, "Sn": {"5": 6, "6": 15}, "Zn": {"3": 2, "4": 13, "5": 5, "6": 1}}, "structure_before_relaxing_made_from_the_r2scan_host": {"lattice_angstrom": [[10.878, 0.006, -0.156], [0.005, 10.866, -0.196], [-0.155, -0.196, 11.021]], "positions_angstrom": {"O1": [0.79, 6.66, 10.83], "O2": [1.73, 5.79, 3.19], "O3": [7.21, 0.14, 10.57], "O4": [5.81, 7.88, 1.13], "O5": [3.27, 4.72, 0.95], "O6": [8.1, 3.41, 1.06], "O7": [7.41, 4.2, 3.84], "O8": [0.83, 9.95, 6.44], "O9": [6.06, 5.36, 0.5], "O10": [10.7, 8.04, 2.7], "O11": [5.82, 1.5, 4.81], "O12": [10.4, 9.46, -0.04], "O13": [7.5, 3.48, 9.47], "O14": [6.75, 4.44, 6.76], "O15": [9.87, 5.52, 4.72], "O16": [2.96, 7.8, 2.01], "O17": [8.99, 9.56, 7.73], "O18": [9.81, 4.6, 7.81], "O19": [7.84, 8.43, 10.53], "O20": [10.19, 10.76, 4.23], "O21": [3.3, 8.38, 7.54], "O22": [1.54, 9.89, 9.2], "O23": [3.86, 0.44, 8.86], "O24": [8.97, 5.85, 9.97], "O25": [3.76, -0.02, 6.11], "O26": [9.73, 0.83, 9.32], "O27": [2.49, 2.2, 0.4], "O28": [3.95, 6.12, 5.53], "O29": [7.35, 7.23, 4.54], "O30": [10.14, 4.3, 2.32], "O31": [4.91, 6.12, 2.88], "O32": [1.84, 1.92, 5.36], "O33": [6.5, 1.12, 7.86], "O34": [8.63, 6.58, 1.6], "O35": [1.5, 3.01, 2.9], "O36": [5.41, 2.82, 1.73], "O37": [4.01, 3.56, 3.97], "O38": [3.8, 2.98, 6.84], "O39": [7.75, 9.29, 2.17], "O40": [5.23, 10.65, 1.62], "O41": [3.5, 1.09, 3.16], "O42": [1.72, 4.1, 8.83], "O43": [4.67, 3.0, 9.84], "O44": [4.52, 8.79, 3.88], "O45": [7.25, 10.03, 5.17], "O46": [1.22, 1.34, 7.93], "O47": [6.4, 6.35, 9.11], "O48": [6.02, 8.67, 7.16], "O49": [8.35, 6.66, 7.02], "O50": [9.0, 1.54, 6.76], "O51": [5.23, 9.17, 9.79], "O52": [10.28, 2.73, 4.35], "O53": [3.89, 5.8, 8.02], "O54": [3.52, 7.13, 10.26], "O55": [10.76, 1.19, 1.8], "O56": [1.66, 10.2, 3.4], "O57": [9.75, 8.15, 5.33], "O58": [1.45, 4.71, 5.99], "O59": [1.88, 7.72, 5.15], "O60": [2.55, 10.08, 0.68], "O61": [0.76, 6.72, 7.92], "O62": [7.9, 1.26, 2.95], "O63": [10.71, 3.93, 10.73], "Sn64": [6.34, 3.48, 0.01], "Sn65": [9.3, 4.96, 0.64], "Sn66": [7.91, 8.45, 6.25], "Sn67": [0.55, 4.47, 4.11], "Sn68": [7.85, 5.16, 8.32], "Sn69": [3.32, 6.93, 3.86], "Sn70": [8.88, 9.98, 9.74], "Sn71": [2.45, 6.61, 6.84], "Sn72": [6.51, 9.68, 0.46], "Sn73": [4.84, 7.52, 8.68], "Sn74": [3.37, 2.98, 2.11], "Sn75": [4.36, 6.45, 0.9], "Sn76": [10.35, 0.28, 7.44], "Sn77": [3.89, 1.79, 5.08], "Sn78": [1.74, 3.07, 7.1], "Sn79": [3.5, 9.91, 2.43], "Sn80": [8.72, 3.0, 3.04], "Sn81": [0.16, 5.34, 9.41], "Sn82": [0.42, 9.03, 4.6], "Sn83": [2.56, 10.3, 7.49], "Sn84": [0.66, 1.23, 3.84], "Zn85": [7.7, 5.4, 5.32], "Zn86": [4.86, 2.05, 8.22], "Zn87": [1.83, 8.23, 10.15], "Zn88": [8.21, 1.94, 8.58], "Zn89": [8.4, 10.45, 3.55], "Zn90": [10.22, 6.28, 6.47], "Zn91": [2.9, 3.63, 10.24], "Zn92": [9.32, 8.44, 1.23], "Zn93": [9.17, 6.95, 3.56], "Zn94": [4.89, 4.78, 6.7], "Zn95": [0.6, 2.69, 0.96], "Zn96": [7.25, 1.08, 6.02], "Zn97": [5.64, 4.38, 3.31], "Zn98": [5.23, 9.6, 5.56], "Zn99": [7.25, 6.86, -0.06], "Zn100": [0.74, 10.53, 1.01], "Zn101": [2.76, 0.31, 10.47], "Zn102": [5.98, 1.25, 2.86], "Zn103": [1.1, 6.97, 1.72], "Zn104": [6.34, 7.88, 3.04], "Zn105": [5.85, 10.46, 8.57], "Li106": [0.87, 2.18, 10.14]}}, "gap_in_hse06_ev": 2.5, "gap_in_r2scan_ev": 1.29, "levels": [{"charges": "+1/0", "above_valence_edge_in_hse06_ev": null, "below_conduction_edge_in_hse06_ev": null, "notes_on_hse06": ["Here there is no value, as a carrier is spread over the cell at charge 0."]}], "states_in_hse06": [{"charge": "+1", "unpaired_electrons": 0, "lowest_of_the_charges_tried_at_fermi_levels": "throughout the gap", "formation_energy_in_r2scan_ev": -4.0, "correction_included_in_hse06_ev": 0.17, "bonds_of_the_added_Li": "O at 1.93, O at 1.94, O at 1.96 Å", "unpaired_electrons_tried_in_either_method": [0], "starts": {"HSE06": 1, "r²SCAN": 6}, "largest_force_ev_per_angstrom": 0.04, "relaxed_positions_of_atoms_that_moved_over_0.15_angstrom": {"O46": [0.88, 1.6, 7.96], "Sn76": [10.25, 0.31, 7.29], "Zn88": [8.03, 1.91, 8.53], "Zn95": [0.61, 2.8, 1.17], "Li106": [-0.1, 2.45, 9.4]}}, {"charge": "0", "unpaired_electrons": 1, "carriers": "some spread over the cell", "bonds_of_the_added_Li": "O at 1.94, O at 1.94, O at 1.97 Å", "atoms_with_most_spin": [{"atom": "Sn78", "spin": 0.04, "from_the_added_atom_angstrom": 3.0, "bonds": "O at 1.97, O at 1.99, O at 2.04, O at 2.07, O at 2.08 Å"}], "unpaired_electrons_tried_in_either_method": [1], "starts": {"HSE06": 2, "r²SCAN": 13}, "largest_force_ev_per_angstrom": 0.015, "relaxed_positions_of_atoms_that_moved_over_0.15_angstrom": {"O46": [0.91, 1.57, 7.97], "Sn76": [10.25, 0.31, 7.3], "Zn88": [8.04, 1.91, 8.52], "Zn95": [0.61, 2.8, 1.17], "Li106": [-0.07, 2.45, 9.4]}}]}